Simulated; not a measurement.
{"formula": "V5Fe6Ni", "space_group": "Immm", "property": "magnetic moments under pressure", "method": {"name": "r²SCAN, from cells of slightly less and more volume with the shape and atoms relaxed, at 0 K", "program": "dft", "known_error": "In our tests of r²SCAN on three strongly magnetic metals, the net moment's fall with pressure was within 12% of the measured one in two of them, but three times too small in YFe₂, and in 29 crystals whose d ln m/d ln V was 1 or more, another meta-GGA found no magnetic order in half, and typically differed by a factor of two in the rest."}, "notes": ["r²SCAN can give V, Cr or Mn moments that are too large, or that the real metal lacks, and may then make it far too soft. In one test, on ten metals in which a third or more of the atoms were of those elements and had at least 1 μB, three bulk moduli were 24 to 43% below the measured ones, and the rest within 18%.", "The remaining notes are on the crystal's structure and ground state.", "r²SCAN puts the magnetic metals Cr, Fe and Co too low in energy beside many of their compounds, so one that has been made can seem unstable, most of all where that element is among its competing phases.", "r²SCAN can give a metal moments that are too large, or that the real one lacks, and can choose the wrong order."], "structure": {"cell": {"a": 4.112, "b": 5.852, "c": 12.392}, "sites": [["V", "2a", 0, 0, 0], ["V", "4i", 0, 0, 0.3408], ["V", "4j", 0.5, 0, 0.1686], ["Fe", "4h", 0, 0.2565, 0.5], ["Fe", "8l", 0, 0.2479, 0.1681], ["Ni", "2d", 0.5, 0, 0.5]], "relaxed_in": "r²SCAN", "starting_structure": "a calculated one from the Alexandria database"}, "values": {"log_moment_slope_with_log_volume": 1.79, "hydrostatic_bulk_modulus_GPa": 136}, "ground_state": {"method": "r²SCAN", "program": "dft", "energy_above_hull_meV_per_atom": 100, "magnetic_order": "ferrimagnetic"}, "notes_on_the_results": {"notes": ["With 2% less and more volume (steps of 0.02 in ln V), and the shape and atoms relaxed, in the same magnetic order, the pressure changes by +2.82 and −2.63 GPa, which is a bulk modulus of 136 GPa. Each 1% of volume changes a by 0.35%, b by 0.31% and c by 0.34%.", "The integral of the spin density's size, which is 2.09 μB per atom, changes by −3.69% when squeezed and by +3.45% when stretched, so d ln m/d ln V is 1.79. The net moment changes by −0.148 and +0.144 μB per formula unit."]}, "run_times": {"this_property": ["r²SCAN relaxation in a fixed cell, 8 runs (12 atoms, 576 k-points, spin-polarised): from 31 s (1 step) to 90 s (3 steps) on 16 vCPUs (Intel Xeon), summing to 7.8 min."]}}